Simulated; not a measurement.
{"formula": "RbAgNiCl6", "space_group": "P312", "property": "magnetic ground state among collinear orders", "method": {"name": "r²SCAN+U+rVV10 (U = 2.4 eV on Ni)", "program": "dft", "known_error": "On oxides and halides with a U in our tests, it told rightly whether a magnet has a net moment or is an antiferromagnet in 158 of 184, missed measured ordered moments by 0.3 μB on average, and gave an order to 10 of 11 that really have none. Its competing phases and elements may have used any of our builds. Put on one zero, their energies agreed within 0.13 meV per atom in nine of ten, but about one magnetic run in fifty ended in another state."}, "notes": ["The moments are spins alone, and a site's is that within a sphere whose radius is about 0.4 of its atom's shortest bond."], "caution": "Some of these results are doubtful; see the notes after them.", "values": {"magnetic_order": "antiferromagnetic", "kind_of_order_is_decided_in_this_method": true, "net_moment_μB_per_formula_unit": 0.0, "site_moments_μB": {"Ag": [0.61, -0.61], "Ni": [1.68, -1.68], "Cl": [0.23, -0.23]}, "list_of_orders": [{"order": "the ground state's order (spins opposed in none of the Ag–Ni pairs at 3.64 Å and all of the Ag–Ag pairs at 7.31 Å)", "energy_meV_per_magnetic_atom": -12.6}, {"order": "spins opposed in 1/3 of the Ag–Ni pairs at 3.64 Å and none of the Ag–Ag pairs at 7.31 Å", "energy_meV_per_magnetic_atom": -6.7}, {"order": "spins opposed in 1/3 of the Ag–Ni pairs at 3.64 Å and all of the Ag–Ag pairs at 7.31 Å", "energy_meV_per_magnetic_atom": -6.4}, {"order": "Ag opposed to Ni (spins opposed in all of the Ag–Ni pairs at 3.64 Å and none of the Ag–Ag pairs at 7.31 Å)", "energy_meV_per_magnetic_atom": 0}]}, "structure": {"cell": {"a": 6.313, "c": 7.306}, "sites": [["Rb", "1a", 0, 0, 0], ["Ag", "1d", "1/3", "2/3", 0.5], ["Ni", "1f", "2/3", "1/3", 0.5], ["Cl", "6l", 0.3724, 0.0121, 0.6911]], "relaxed_in": "r²SCAN+U+rVV10 (U = 2.4 eV on Ni)", "starting_structure": "a calculated one from the Alexandria database"}, "ground_state": {"method": "r²SCAN+U+rVV10", "program": "dft", "energy_above_hull_meV_per_atom": 100}, "notes_on_the_results": {"notes": ["By their coarse meshes of k-points, the list's energies can be several meV off.", "Spins are parallel out to 7.29 Å, and opposed in all of the Ag–Ag pairs at 7.31 Å and in all of the Ni–Ni pairs at 7.31 Å. The spins form alternating (001) layers, 7.3 Å apart.", "This is the lowest state found from nine collinear starts. The list's distances and energies, per Ag or Ni atom, are from rougher runs with fewer k-points, on the structure relaxed from parallel spins. With the full k-points, and relaxed only where that promised a gain, this state lies 12.7 meV per Ag or Ni atom below the state that parallel spins led to. Relaxing this order promised next to no gain, so its structure is the one to which the parallel start relaxed. Some spins of a parallel start turned over by themselves, so there is no relaxed parallel state to compare with. The list leaves out further states, from −2.1 up.", "The crystal has moments on Ag, which has no U, and in our tests on such compounds the gap in r²SCAN+U+rVV10 was typically a third of HSE06's."]}}